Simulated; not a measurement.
{"formula": "YHBrCl", "space_group": "P-6m2", "property": "refractive index and optical absorption", "method": {"name": "r²SCAN+rVV10 by independent particles, moved to HSE06's gap, without excitons, local fields, phonons or spin–orbit coupling", "program": "dft", "known_error": "In our tests on 54 crystals with direct gaps over 1.2 eV, it missed the refractive index measured below the gap by 3% on average, while Abbe numbers were about a quarter too high, and absorption near the edge was often only half the measured."}, "notes": ["Local fields would lower the index and the absorption most for light polarised perpendicular to its layers. In our tests on four layered semiconductors, that index less the one within the layers was 0.2 to 0.6 too high, so a large birefringence may be half the real one, and a small one many times too small or of the wrong sign.", "The onsets rest on HSE06's gap, which is too narrow in such halides, and leave out excitons, which lower a real edge and so take back part of that error. In our tests on five, that gap lay from 1.5 eV under the measured edge of absorption to 0.3 above it.", "The remaining notes are on the crystal's structure and ground state.", "The gap of a halide in r²SCAN+rVV10 is typically 25 to 35% too narrow, by our tests."], "structure": {"cell": {"a": 3.773, "c": 13.477}, "sites": [["Y", "1a", 0, 0, 0], ["Y", "1b", 0, 0, 0.5], ["H", "1c", "1/3", "2/3", 0], ["H", "1f", "2/3", "1/3", 0.5], ["Br", "2h", "1/3", "2/3", 0.3573], ["Cl", "2i", "2/3", "1/3", 0.1289]], "relaxed_in": "r²SCAN+rVV10", "starting_structure": "a calculated one from the Open Quantum Materials Database"}, "values": {"refractive_index_at_long_wavelengths": 2.02, "electronic_permittivity": 4.06, "refractive_index_at_589_nm": 2.07, "refractive_index_at_589_nm_by_polarisation": {"across c": 2.1, "along c": 2.0}, "birefringence_at_long_wavelengths": 0.09, "birefringence_at_589_nm": 0.105, "abbe_number": 28, "onset_of_direct_absorption_at_1_per_μm_eV": 4.92, "onset_above_band_gap_eV": 0.03, "onset_of_direct_absorption_at_10_per_μm_eV": 5.03, "direct_absorption_at_589_nm_per_μm": 0, "efficiency_of_an_ideal_solar_cell_0.5_μm_thick_by_direct_absorption_percent": 0.0}, "ground_state": {"method": "r²SCAN+rVV10", "program": "dft", "energy_above_hull_meV_per_atom": 3, "magnetic_order": "none"}, "notes_on_the_results": {"notes": ["Every transition is moved up by 0.63 eV, which makes the least direct gap 4.90 eV, as in HSE06. That is also its band gap, to within 0.02 eV.", "The transition across r²SCAN+rVV10's least direct gap, at Γ, is forbidden or nearly so: its Kane energy 2|p|²/m is under 0.01 eV. The first transition at that point whose mean Kane energy is 1 eV or more lies 0.05 eV higher.", "Some polarisation reaches 1 per μm at 4.92 eV, and at 5.04 eV all of them do, a spread of 0.12 eV. By axis, it is first reached at 4.92 eV across c and 5.04 eV along c.", "Up to 12 eV, the mean ε₂, smoothed by 0.1 eV, has peaks of 6.7 at 7.1 eV, 7.1 at 8.0 eV and 6.9 at 8.5 eV."]}, "run_times": {"this_property": ["HSE06 single point with band energies (8 atoms, 50 k-points, bands at 2 k-points): 22 s on 16 vCPUs (Intel Xeon).", "r²SCAN+rVV10 single point with independent-particle optics (8 atoms, 192 k-points, 69 bands, k·p interpolation between the k-points): 29 s on 4 vCPUs (Intel Xeon).", "r²SCAN+rVV10 single point with independent-particle optics (8 atoms, 192 k-points, 1 k-point for the optics, 28 empty bands): 19 s on 4 vCPUs (Intel Xeon).", "Together these used 9.1 vCPU-minutes."]}}